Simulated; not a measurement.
{"material": "amorphous Si₇₇Y₁₈Ca₅ oxynitride with 43% N", "nominal_atomic_percent": {"Ca": 1.98, "N": 26.01, "O": 34.48, "Si": 30.42, "Y": 7.11}, "how_its_cells_were_made": "The learned potential PET-MAD-S 1.6 cooled 6 melts of about 99 atoms (starting temperature 3600 to 4300 K) at 79 to 95 K/ps, with its pressure corrected to DFT's, to 45% of their starting temperature, and then to 300 K in a few ps. VASP, in r²SCAN+rVV10 without spin, then relaxed each glass's atoms and volume at 0 K. Springs kept the hot anions from pairing. So fast a quench leaves more disorder than a real glass has, and the composition may really crystallise or unmix.", "cell": "Number 6 of 6. One cell's values scatter about the glass's.", "atoms_in_the_cell": {"Ca": 2, "N": 25, "O": 33, "Si": 29, "Y": 7}, "structure": {"method": "A learned potential's quench, last relaxed in r²SCAN+rVV10 by our DFT code.", "cubic_cell_side_angstrom": 10.667, "positions_angstrom": {"Ca": [[3.33, 0.04, 3.37], [5.96, 6.45, 9.77]], "N": [[8.81, 2.14, 10.14], [1.88, 8.95, 10.38], [0.91, 8.9, 2.21], [6.08, 4.62, 6.66], [10.58, 0.14, 0.4], [1.44, 10.07, 4.74], [4.17, 9.83, 1.21], [8.96, 0.04, 8.76], [7.24, 2.16, 7.73], [9.09, 3.34, 4.13], [8.42, 6.78, 2.47], [5.67, 10.31, 7.73], [6.52, 5.49, 1.32], [0.47, 10.08, 7.03], [9.54, 9.07, 4.04], [1.49, 2.08, 5.84], [4.32, 8.33, 9.17], [3.97, 8.08, 3.58], [8.25, 6.41, 10.09], [8.19, 9.65, 6.48], [7.93, 0.68, 3.93], [8.91, 4.26, 1.11], [3.5, 0.26, 9.37], [0.56, 2.91, 1.0], [10.64, 0.93, 2.98]], "O": [[4.19, 3.74, 1.68], [5.44, 1.71, 10.28], [1.29, 5.7, 1.59], [7.76, 10.56, 0.6], [10.65, 6.49, 3.85], [9.73, 8.46, 10.61], [5.89, 1.55, 5.52], [9.78, 0.79, 5.36], [5.42, 10.36, 3.79], [5.85, 8.24, 6.06], [7.25, 8.35, 8.66], [3.14, 3.09, 9.55], [5.14, 4.32, 4.19], [3.44, 2.38, 3.95], [6.18, 6.68, 3.98], [3.13, 9.56, 6.87], [8.48, 4.52, 7.53], [5.9, 2.21, 2.91], [3.32, 4.04, 6.14], [10.44, 4.26, 9.45], [1.63, 7.55, 6.05], [3.64, 7.22, 0.97], [2.56, 6.25, 9.44], [2.23, 0.79, 1.24], [0.4, 4.86, 6.98], [1.79, 4.36, 4.09], [4.19, 6.32, 5.66], [6.05, 8.09, 1.71], [4.6, 2.05, 7.72], [8.51, 6.86, 5.21], [6.42, 4.23, 9.36], [9.94, 2.44, 7.67], [9.74, 8.08, 8.12]], "Si": [[6.7, 6.75, 2.43], [8.71, 1.7, 8.43], [8.25, 5.78, 0.96], [6.28, 0.98, 4.02], [8.81, 7.77, 9.43], [9.28, 7.35, 3.89], [3.03, 7.68, 10.1], [0.65, 1.29, 1.41], [9.6, 9.63, 7.6], [0.4, 9.14, 0.6], [5.02, 7.52, 4.81], [9.33, 1.73, 3.94], [9.04, 0.41, 10.47], [5.89, 1.29, 7.11], [4.13, 1.89, 9.27], [4.03, 9.72, 8.21], [4.45, 8.36, 1.96], [6.75, 9.04, 7.18], [4.59, 3.22, 3.12], [0.28, 9.87, 3.42], [1.68, 9.13, 6.2], [2.36, 3.17, 5.01], [9.87, 3.39, 0.06], [6.94, 3.88, 7.89], [10.05, 4.06, 7.87], [8.64, 10.17, 4.94], [2.88, 10.31, 0.21], [0.74, 0.68, 5.83], [4.74, 4.75, 5.72]], "Y": [[10.58, 4.46, 2.84], [6.66, 3.27, 0.68], [5.89, 10.15, 10.41], [2.19, 5.86, 7.2], [7.85, 4.9, 5.19], [2.43, 4.39, 0.39], [1.92, 6.96, 3.14]]}}, "density": {"method": "The volume that VASP's r²SCAN+rVV10 gave after the learned potential's quench.", "known_error": "It was 4% from the measured density (root mean square) in 45 oxide glasses and dense films.", "g_per_cm3": 3.28}, "thermal_conductivity": {"method": "Calculated by the harmonic theory of Allen and Feldman, in r²SCAN+rVV10 without spin, by our plane-wave PAW DFT code. That relaxed the cell's atoms again at its volume, to 0.003 eV/Å, and found its force constants by perturbation theory, at 500 eV and Γ. They were interpolated to 4×4×4 wavevectors, with the long-ranged forces of the Born charges. A mode's diffusivity sums its couplings to the others by the heat flux, and we gave that sum's delta function a Gaussian's standard deviation of 1.6 meV, which is four spacings of the lower half of the modes. The modes have Bose–Einstein statistics, and the structure is frozen at every temperature. Anharmonicity, the long free paths of sound waves, any electrons' heat and a film's interfaces are left out.", "known_error": "It usually reads low, and it failed its check on films. For about 55 bulk oxide glasses at room temperature, it gave a median 0.8 of the measured value, and 0.65 to 1.1 for eight in ten. About a quarter of those were measured as diffusivities, which we multiplied by our own heat capacities. For 19 oxide and nitride films the median was 0.8 too, but that range was 0.5 to 1.6, and it predicted the changes between one laboratory's films no better than assuming none. In–Zn and In–Ga–Zn oxides read 0.45 to 0.75, and no oxide of Hf or Zr could be checked. Other temperatures are nearly unchecked, and the cold values can be much lower still, as Si₃N₄'s was at 100 K.", "at_300_k_w_per_m_k": 0.839, "along_x_y_and_z_at_300_k_w_per_m_k": [0.855, 0.789, 0.872], "by_temperature_w_per_m_k": {"100 K": 0.378, "150 K": 0.548, "200 K": 0.673, "250 K": 0.767, "300 K": 0.839, "400 K": 0.937, "500 K": 0.998, "600 K": 1.04}}, "dielectric_response": {"method": "Perturbation theory in r²SCAN+rVV10 by our DFT code, on a shifted 2×2×2 mesh, with the ions' part from the harmonic modes at Γ. One soft mode can dominate that part in a cell.", "known_error": "These weren't themselves checked against measurements. In 356 oxide cells both constants were a median 2% above those of a method in VASP, whose static constant erred by about 25% against measured oxides. That one was 1.6 to 1.8 times too high for five of nine films with much La or Zr, and only 0.4 to 0.6 of the four highest measured constants, those of Nb₂O₅, SrTa₂O₆, LaLuO₃ and a bismuth borate.", "electronic_dielectric_constant": 3.34, "static_dielectric_constant": 8.82, "mean_born_charges_e": {"Ca": 2.36, "N": -2.31, "O": -1.98, "Si": 3.2, "Y": 3.67}}, "run_times": ["r²SCAN+rVV10 relaxation, perturbation theory with a field and Allen–Feldman sums in our DFT code (96 atoms): 348 s on 16 vCPUs (AMD EPYC)."]}